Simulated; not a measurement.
{"formula": "Ag2Te", "space_group": "P2_1/m", "property": "a calculation that gave no result", "of": "the electronic and static permittivities, Born charges and optical vibrations at Γ", "method": {"name": "the dielectric response, starting from the crystal as relaxed in B3LYP", "program": "our DFT code", "in_general": "Perturbation theory gives the electronic permittivity and, except in most magnets, the Born charges. Where it can't take the ground state's functional, another stands in. Harmonic vibrations give the ions' part. Against measurements, r²SCAN's electronic permittivity was typically 5% off (HSE06's 2%), at worst 31% high or 66% low, and the top frequency 3%. Across 120 crystals, r²SCAN's static permittivity was typically 4% off below 20, and 21% above. Our DFT code gives the electrons' response and force constants. A repeat uses VASP. Our own scripts take slopes where runs give only forces or Berry phases, impose symmetry and sum rules, find the modes, and apply Gonze and Lee's formulas."}, "notes": ["Its times may leave out other runs that it had begun."], "structure": {"cell": {"a": 5.068, "b": 4.963, "c": 7.551, "beta": 105.42}, "sites": [["Ag", "2e", 0.0644, 0.25, 0.1047], ["Ag", "2e", 0.1696, 0.25, 0.5276], ["Te", "2e", 0.7518, 0.25, 0.7141]], "relaxed_in": "B3LYP", "starting_structure": "a measured one from the Crystallography Open Database"}, "notes_on_the_results": {"notes": ["It stopped with an error."]}, "run_times": {"this_calculation": ["Our DFT code, B3LYP DFPT Γ-point phonons with their ground state, stopped by an error (12 atoms, 12 k-points): 5.6 min on 16 vCPUs (Intel Xeon).", "Our DFT code, B3LYP single point (12 atoms, 24 k-points): 2.3 min on 16 vCPUs (Intel Xeon).", "Our DFT code, B3LYP DFPT permittivity and Born charges with their ground state, stopped by an error (12 atoms, 24 k-points): 1.8 min on 32 vCPUs (AMD EPYC).", "Together these used 3.1 vCPU-hours."]}}